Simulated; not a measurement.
{"formula": "NaTlMoBr6", "space_group": "P-31c", "property": "band gap", "method": {"name": "HSE06, without phonons or spin–orbit coupling", "program": "dft", "known_error": "In our one test on a magnet of a 4d or 5d metal HSE06's gap was about 2 eV wider than the measured one, and in 44 magnetic insulators of 3d metals it missed by 0.7 eV on average."}, "notes": ["Spin–orbit coupling, which is left out, may narrow this gap.", "In our tests on 202 insulators with thallium, it took 0.15 eV off the gap in the median, and up to 1.0.", "HSE06's band edges were sought on its k-mesh, at points where the ground state's bands lie at or near their edges, and where its own levels pointed to a narrower gap. So a place that symmetry doesn't fix is usually taken from those bands, and is only rough.", "An atomic sphere holds only a third to three quarters of a 4d or 5d ion's spin.", "Coordinates of k are in the reciprocal axes of the conventional cell.", "The remaining notes are on the crystal's structure and ground state.", "r²SCAN+U+rVV10 can choose the wrong magnetic order, or give one to a crystal that really has none."], "caution": "The crystal's structure or ground state is in some doubt; see the notes after the results.", "structure": {"cell": {"a": 7.194, "c": 12.134}, "sites": [["Na", "2c", "1/3", "2/3", 0.25], ["Tl", "2a", 0, 0, 0.25], ["Mo", "2d", "2/3", "1/3", 0.25], ["Br", "12i", 0.0358, 0.3731, 0.6242]], "relaxed_in": "r²SCAN+U+rVV10 (U = 2.7 eV on Mo)", "starting_structure": "a calculated one from the Alexandria database"}, "values": {"band_gap_eV": 1.16, "gap_type": "indirect, but nearly direct", "valence_top_at": "near k = (0.25, −0.04, 0.5)", "conduction_bottom_at": "L", "least_direct_gap_eV": 1.18, "least_direct_gap_at": "near k = (0.31, −0.16, 0.23)", "band_gap_with_spin_orbit_eV": null, "sizes_of_the_largest_moments_within_atomic_spheres_μB": {"Mo": 2.11, "Tl": 0.2}}, "ground_state": {"method": "r²SCAN+U+rVV10", "program": "dft", "energy_above_hull_meV_per_atom": 26, "band_gap_eV": 0.66, "band_gap_with_spin_orbit_eV": 0.66, "magnetic_order": "antiferromagnetic"}, "notes_on_the_results": {"notes": ["At their nearest, the two edges' k-points lie 0.28 Å⁻¹ apart.", "HSE06 with spin–orbit coupling isn't set up here for magnets. The change that the coupling makes in r²SCAN+U+rVV10 would leave a gap of 1.16 eV, but what it does to this partly filled shell there needn't hold in HSE06.", "The remaining notes are on the crystal's structure and ground state.", "The crystal's relaxation moved far from the starting structure.", "The gap in r²SCAN+U+rVV10 may be too narrow, but a U on Mo or W can also open a gap in a crystal that is really a metal."]}, "run_times": {"this_property": ["HSE06 single point with band energies (18 atoms, 18 k-points, bands at 8 k-points, spin-polarised): 4.8 min on 16 vCPUs (Intel Xeon)."]}}